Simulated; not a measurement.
{"formula": "TlAgTe", "space_group": "Pnma", "property": "lattice thermal conductivity", "of": {"temperature_K": 300}, "method": {"name": "the phonons' Boltzmann equation with three-phonon, four-phonon and isotope scattering, and wave-like tunnelling between branches, on forces from r²SCAN+rVV10", "program": "The DFT code, phono3py 4.13 and FourPhonon 1.3, with our own scripts for the force constants", "known_error": "In our tests near 300 K, some in PBEsol, crystals that were too anharmonic for this method or had imaginary modes came out at 0.3 to 4 times the measured value."}, "notes": ["Wavevectors q are in the reciprocal axes of the conventional cell.", "The vibrations are calculated without spin–orbit coupling, which can shift them with such heavy atoms.", "The remaining notes are on the crystal's structure and ground state.", "r²SCAN+rVV10 puts Cu's and Ag's filled d levels too high, so such a compound's gap is typically 0.6 to 1.1 eV too narrow, and can close.", "With spin–orbit coupling a gap in r²SCAN+rVV10 is usually too narrow, so it needn't be nearer the real one than the gap without."], "caution": "Some of these results are doubtful; see the notes after them.", "structure": {"cell": {"a": 8.696, "b": 4.885, "c": 7.823}, "sites": [["Tl", "4c", 0.0144, 0.25, 0.1761], ["Ag", "4c", 0.335, 0.25, 0.916], ["Te", "4c", 0.1842, 0.25, 0.6013]], "relaxed_in": "r²SCAN+rVV10", "starting_structure": "a measured one from the Crystallography Open Database"}, "values": {"conductivity_W_per_m_K": null}, "ground_state": {"method": "r²SCAN+rVV10", "program": "dft", "energy_above_hull_meV_per_atom": 0, "magnetic_order": "none"}, "notes_on_the_results": {"notes": ["The conductivity isn't settled, since in displacements as large as thermal motion's at 300 K the cubic forces are 31.1% of the harmonic ones, and we trust force constants of the lattice at rest only up to 30%. The fitted force constants give no imaginary phonon.", "Its phonons' widths are on average 17.3% of their frequencies, counting none as over 100%, where we trust this perturbation theory only up to 8%. Without four-phonon scattering, whose calculated rates are unsure once they are so high, the mean width would be 10.5%. The solution itself came to 0.28 W/(m K), as a mean over directions. That and the figures below may be far off, and count as no values. In our tests, crystals that were too anharmonic mostly came out at 0.4 to 0.9 times their measured conductivities, but CuI at 4 times. The force constants were fitted to the forces in 118 randomly displaced supercells, with Born charges found by perturbation theory with r²SCAN.", "By direction, the solution came to 0.22 W/(m K) along a, 0.35 along b and 0.28 along c.", "The heat capacity is 1.48 MJ/(m³ K). In displacements as large as classical thermal motion's, the cubic forces are 31% of the harmonic ones. The strongest bonds set that figure, which says little of a loosely held atom. Over all the modes, most of which carry little heat, the phonons' widths are on average 17.3% of their frequencies, and would be 10.5% without four-phonon scattering. Four-phonon collisions make 34% of the scattering of those that carry the heat.", "Half of the heat is carried by phonons below 19 cm⁻¹, and nine tenths below 73, in a spectrum that reaches 142 and whose widest gap runs from 98 to 110. Half is carried by free paths of over 4.7 nm, in modes that hold 0.86% of the heat capacity. Half is carried by phonons that are faster than 1.0 km/s, and half by those that live longer than 3.4 ps. These medians follow whichever modes still carry the heat, so more scattering can raise them.", "By frequency, in steps of 10 cm⁻¹ from zero, the shares of the heat are 20, 34, 17, 9, 6, 2, 2, 2, 3 and 1%, with 4% above 100. By branch, counted from the lowest at each wavevector, the first 6 carry 23, 28, 14, 4, 1 and 2%, and the other 30 together 28%.", "These are the 8 modes with the largest shares of the heat on this mesh of 637 wavevectors, each with its number of equivalent wavevectors, its frequency, speed and lifetime, and their joint share: branch 2 at q = (0, 0, 1/7), ×2, 9 cm⁻¹, 1.4 km/s, 28 ps, 2.8%; branch 2 at q = (0, 1/13, 0), ×2, 8 cm⁻¹, 1.4 km/s, 32 ps, 2.8%; branch 3 at q = (0, 1/13, 0), ×2, 14 cm⁻¹, 2.6 km/s, 9.3 ps, 2.8%; branch 3 at q = (1/7, 0, 0), ×2, 13 cm⁻¹, 2.4 km/s, 8.8 ps, 2.4%; branch 3 at q = (0, 0, 1/7), ×2, 14 cm⁻¹, 2.2 km/s, 8.3 ps, 2.3%; branch 2 at q = (1/7, 0, 0), ×2, 7 cm⁻¹, 1.2 km/s, 31 ps, 2.0%; branch 2 at q = (1/7, 0, 1/7), ×4, 11 cm⁻¹, 1.2 km/s, 15 ps, 1.9%; branch 1 at q = (0, 1/13, 0), ×2, 6 cm⁻¹, 1.2 km/s, 32 ps, 1.9%. The modes nearest Γ also stand for the longer waves that the mesh misses, so their shares, and those of the lowest frequencies, depend on the mesh. The four-phonon rates are sampled at random, so the lifetime and share of a mode that is scattered mostly that way can be far off.", "It would be 38% higher without four-phonon scattering, the same with one isotope of each element, and the same by relaxation times, which treat every collision as resisting the flow. Tunnelling between modes gives 48% of it, or 0.13 W/(m K), which is left out of the shares of the heat above. Our own correction for the longest sound waves, which phono3py's mesh samples poorly, gives 7% of the conductivity. In grains of 100 nm, whose walls scatter every phonon, it is 0.27 W/(m K), or 96% as much. That includes 0.13 W/(m K) of tunnelling, which was calculated again with the walls' scattering added to the modes' widths. Of the heat in those grains, tunnelling aside, half is carried below 20 cm⁻¹ and nine tenths below 78, and the lowest three branches carry 61%. With tunnelling, the conductivity within such a grain is 0.21 W/(m K) along a, 0.33 along b and 0.26 along c. Tunnelling isn't calculated again for the mean values without four-phonon scattering and with one isotope of each element, but is held at 0.13 W/(m K).", "By the fitted force constants, the lowest optical mode at Γ is 22 cm⁻¹, moving the atoms mostly along a, with 57% of its kinetic energy on Ag and 33% on Tl; and the lowest mode of the waves that double the cell, at q = (1/2, 0, 0), is 19 cm⁻¹, moving the atoms mostly along b, with 58% of its kinetic energy on Tl, 23% on Ag and 19% on Te. Under 40 cm⁻¹ the fit can be off by tens of cm⁻¹, and can hide a weak instability. A mode can be low because its atoms are heavy, so these shares needn't show which atom is held most loosely.", "At 300 K its phonons are strongly damped. Heat then also shifts their frequencies, which is left out, and can change the value by a third or more.", "A separate calculation of its harmonic spectrum, by frozen waves, found no imaginary mode at its own wavevectors."]}, "run_times": {"this_property": ["Drawing of randomly displaced supercells: 1 s on 4 vCPUs (Intel Xeon).", "r²SCAN+rVV10 single point, 122 runs: from 8 s (36 atoms, 8 k-points) to 39 s (60 atoms, 2×2×2 k-mesh) on 16 vCPUs, summing to 35 min.", "r²SCAN DFPT permittivity and Born charges with their ground state (12 atoms, 72 k-points, 270-point k-mesh for the density and further k-points of its own for the field's response): 2.7 min on 16 vCPUs (AMD EPYC).", "phono3py and FourPhonon, phonon Boltzmann transport with three-phonon scattering and randomly sampled four-phonon processes, after a fit of force constants to given forces (12 atoms, 637 three-phonon q-points): 2.9 min on 16 vCPUs (AMD EPYC).", "Together these used 11 vCPU-hours."]}}